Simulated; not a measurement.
{"formula": "TeO2", "space_group": "Pbca", "property": "point defect", "of": {"defect": "O vacancy", "site": ["O", "8c", 0.2137, 0.0808, 0.6666]}, "method": {"name": "HSE06 supercell at one k-point, with the atoms held where r²SCAN+rVV10 left them after a search in PBEsol, and corrected for its size", "program": "VASP 6.6.1, with our DFT code for the band gap and the permittivities, and pydefect 0.10.1 for the correction", "known_error": "Seven anion vacancies' levels were 0.5 eV from measured ones on average."}, "notes": ["The remaining notes are on the crystal's structure and ground state.", "A real form can lie above another if it is made at high pressure or temperature. DFT can also misrank two forms, as r²SCAN puts rutile above anatase, and hcp Co above bcc.", "The gap in r²SCAN+rVV10 is typically 20 to 30% too narrow, by our tests."], "caution": "Some of these results are doubtful; see the notes after them.", "structure": {"cell": {"a": 5.359, "b": 5.61, "c": 12.159}, "sites": [["Te", "8c", 0.0205, 0.123, 0.1177], ["O", "8c", 0.139, 0.1697, 0.9715], ["O", "8c", 0.2137, 0.0808, 0.6666]], "relaxed_in": "r²SCAN+rVV10", "starting_structure": "a measured one from the Crystallography Open Database"}, "values": {"host_band_gap_eV": 3.29, "stable_charges": [2, 0], "further_charges_may_be_stable": true, "transition_levels": [{"charges": "+2/0", "above_valence_band_eV": 1.68, "below_conduction_band_eV": 1.62}]}, "ground_state": {"method": "r²SCAN+rVV10", "program": "our DFT code", "energy_above_hull_meV_per_atom": 7, "magnetic_order": "none"}, "notes_on_the_results": {"notes": ["Charges from +2 to 0 were calculated, in a supercell of 96 atoms whose images lie 11.2 Å apart. There, at one mean-value k-point, away from Γ, VASP relaxed eight defect structures with PBEsol, and then, with r²SCAN+rVV10, the best at each charge that the defect held. A relaxation stops, often at its first step in the second functional, once it is predicted to gain under 4 meV more in the first or 8 meV in the second, and that gain is counted. One that runs out of steps may have up to 50 meV left. The size correction (after Kumagai and Oba) uses a static permittivity of 8 to 23 by axis. Of two sites it is on the one that is lowest at a charge of +2, by 0.18 eV in PBEsol. Its other charges were started only there, and on another site its levels may differ.", "VASP then ran HSE06 on three of the defect's structures and on the perfect cell, with the atoms held. Those are the states that were stable in r²SCAN or might become so, and the hybrid hasn't tested any other charge. The valence-band top is the perfect cell's highest level, moved by r²SCAN's step from its k-point to the true top, and the gap of 3.3 eV is HSE06's by our DFT code. These values leave out spin–orbit coupling, which narrows the ground state's gap by 0.07 eV.", "As the Fermi level rises through the gap, the defect's charge goes from +2 to 0. (+2/0) lies 1.68 eV above the valence-band top and 1.62 eV below the conduction-band bottom. It takes more than one electron at once (negative U), and there the charge +1 lies 0.19 eV higher. No negative state was found to be stable in the gap.", "Counting from the valence-band top, the study from r²SCAN+rVV10's energies, in the same gap, has (+2/0) at 1.53 eV.", "At a charge of +2, its 2 nearest Te (at first 1.92 to 2.05 Å away) move by 0.2 to 0.4 Å outwards. At a charge of 0, its 2 nearest Te (at first 1.92 to 2.05 Å away) move by 0.1 to 0.3 Å inwards.", "No run was made at a negative charge, since the search stops where PBEsol shows no level of the defect's own for more electrons, so such a state isn't ruled out.", "HSE06 often makes so wide a gap too narrow, by a few tenths of an eV or, in the widest, by over 2 eV, so levels may lie further from one edge or both than is given, and one just inside the true gap may be missed.", "The remaining notes are on the crystal's structure and ground state.", "The crystal lies 7 meV per atom above another structure of this formula, a measured one (COD 1530871) in space group P4_32_12, whose strongest bonds, judged by their lengths, form a three-dimensional network."]}, "run_times": {"this_property": ["Our DFT code, r²SCAN single point, 2 runs (24 atoms): 9 s (24 k-points) and 24 s (100 k-points) on 4 vCPUs (AMD EPYC).", "Our DFT code, r²SCAN single point with band energies (24 atoms, 24 k-points, bands at 70 k-points): 13 s on 16 vCPUs (AMD EPYC).", "Our DFT code, r²SCAN single point with band energies, 2 runs (24 atoms): 12 s (24 k-points, bands at 12 k-points) and 24 s (64 k-points, bands at 4 k-points) on 4 vCPUs (AMD EPYC).", "Our DFT code, HSE06 single point with band energies (24 atoms, 24 k-points, bands at 1 k-point): 91 s on 16 vCPUs (AMD EPYC).", "Our DFT code, r²SCAN DFPT Γ-point phonons, permittivity and Born charges with their ground state (24 atoms, 48 k-points, further k-points of its own for the field's response): 84 s on 16 vCPUs (AMD EPYC).", "pydefect, finite-size charge corrections, 9 runs: 2 to 4 s each on 4 vCPUs (AMD EPYC), summing to 24 s.", "Its runs, timed or not, include those on the perfect crystal, and the semilocal search for the defect's structures."]}}